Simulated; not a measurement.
{"formula": "Y2TiMoO8", "space_group": "I-4", "property": "piezoelectric response", "method": {"name": "r²SCAN, from the Berry phases and stresses of strained cells, the Born charges and the vibrations at Γ, at 0 K", "program": "dft", "known_error": "In our tests of r²SCAN on three crystals like wurtzite, d₃₃ was 2 to 20% from the measured one, and a soft crystal's coefficients, or those whose electrons' and atoms' parts largely cancel, can be much further off."}, "notes": ["The coefficients are the independent ones of one domain, in Voigt's notation, with x along a and y in the plane of a and b. e is for a held strain, and d for a free crystal. Both change sign in the inverted crystal.", "The remaining notes are on the crystal's structure and ground state.", "The gap in r²SCAN is typically 20 to 30% too narrow, by our tests."], "values": {"largest_longitudinal_e_C_per_m2": null, "largest_longitudinal_d_pC_per_N": null, "largest_shear_d_pC_per_N": null, "size_of_hydrostatic_d_pC_per_N": null, "largest_longitudinal_g_mV_m_per_N": null, "largest_thickness_coupling_k2_percent": null, "largest_shear_thickness_coupling_k2_percent": null, "largest_clamped_film_e31f_C_per_m2": null, "largest_harvesting_figure_GPa": null, "e_C_per_m2": null, "d_pC_per_N": null}, "structure": {"cell": {"a": 5.138, "c": 11.02}, "sites": [["Y", "2a", 0, 0, 0], ["Y", "2c", 0, 0.5, 0.25], ["Ti", "2b", 0, 0, 0.5], ["Mo", "2d", 0, 0.5, 0.75], ["O", "8g", 0.1613, 0.2517, 0.834], ["O", "8g", 0.1695, 0.7467, 0.4114]], "relaxed_in": "r²SCAN", "starting_structure": "a guess, made by putting other elements into another crystal's structure, and relaxing or resizing it with learned potentials"}, "ground_state": {"method": "r²SCAN", "program": "dft", "energy_above_hull_meV_per_atom": 0, "magnetic_order": "none"}, "notes_on_the_results": {"notes": ["No reliable coefficients were found. With the atoms free, the lowest eigenvalue of the elastic constants, which counts a shear's constant twice, is −25.7 GPa, and still −19.0 GPa with the vibrations and strains stiffened by their likely error, so in this method the structure is mechanically unstable. The lowest eigenvalue belongs to a strain in the proportions ε₁ = 0.3, ε₂ = −0.3, ε₆ = 1, with x along a and y in the plane of a and b. What the strained cells gave in r²SCAN follows. Those numbers are for a cell that is held in this shape, and don't count as results. Elastic constants, with the atoms free and no field: C₁₁ = 253, C₁₂ = 128, C₁₃ = 86.0, C₃₃ = 224, C₄₄ = 37.1, C₆₆ = 12.9 and C₁₆ = −44.0 GPa. Piezoelectric stress coefficients, with x along a and y in the plane of a and b: e₁₄ = −0.80, e₁₅ = −0.39, e₃₁ = −0.15 and e₃₆ = −1.14 C/m²."]}, "run_times": {"this_property": ["r²SCAN DFPT Γ-point phonons, permittivity and Born charges with their ground state (12 atoms, 128 k-points, further k-points of its own for the field's response): 25 s on 16 vCPUs (AMD EPYC).", "r²SCAN single point with Berry-phase polarisation, 5 runs (12 atoms, 5×5×5 k-mesh): 10 to 30 s each on 4 vCPUs (AMD EPYC), summing to 98 s.", "Together these used 13 vCPU-minutes."]}}